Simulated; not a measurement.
{"material": "Au(001) on Nb₂C(01−11) (anti-CdI₂ structure)", "family": "metal films on conducting carbides and nitrides", "design": {"metal": "Au(001)", "substrate": "Nb2C(01-11)"}, "interface": "Au(001) on Nb₂C(01−11) (anti-CdI₂ structure)", "metal_structure": "fcc", "model": "A clean film on a clean face, at 0 K. It is strained to a common cell with at least six of its atoms to a layer, and never to a smaller one or a multiple of that, even where the two lattices match, so it usually meets the face at many different sites. The work of adhesion is the work to part them, or twice the metal's surface energy if that is less. The contact angle follows from it by the Young–Dupré equation.", "method": "r²SCAN+rVV10 with PAW at 450 eV, in the DFT code. The learned potential PET-MAD searched for the face's reconstruction and the film's placing, and DFT relaxed the lowest that it found, with the ceramic's lower half held and the film's outer layers rigid. There is no dipole correction. Each material's crystal and surface energy, and an insulator's band edges, were calculated once beforehand, and aren't among this design's timed runs.", "check_against_measurements": {"summary": "The work of adhesion was compared with published wetting, mostly read at second hand (Samsonov 1980, Xiao 1996, Nicholas 1998, Frage 2002, and others). Nearly all is of liquid drops, whose works were divided by 0.78, the median ratio of the liquids' measured tensions to the calculated surface energies. Only six pairs on these crystals were scored, too few for a verdict. Changes between Ag, Cu, Co and Ni on TiN were 0.89 J/m² off, against 1.68 for predicting none. The one change of substrate was 2.7 J/m² off, against a single doubtful angle for Co on ZrN, so the least change is supported only for a change of metal. On TiN and TiC, Ag, Cu, Co and Sn came out 0.5 to 1.2 J/m² too high. Pairs that reacted in the laboratory or were disputed were left out, though some are allowed here, such as Co on TiC. The angle was not scored, and the height is unchecked. Those six are all on the rock salt structure. Two that were found later, Cu on Mo₂C and Ag on Ti₂SnC, were missed by 0.1 and 0.2 J/m². The second was calculated to wet fully, so its value is just twice silver's surface energy. The other structures are unchecked, as are films of Sb, Bi and compounds.", "properties": {"work of adhesion": {"bar": "missed, with an error in a change of 1.30 J/m² where at most 0.45 was allowed, on 4 independent changes where 8 were needed", "least_change_taken_as_resolved": "1.5 J/m²"}}}, "caution": "Some of these results are doubtful; see the notes after them.", "work_of_adhesion_J_per_m2": 2.79, "work_to_part_J_per_m2": 3.1, "work_to_part_before_sides_relax_J_per_m2": 3.7, "work_to_part_by_PET_MAD_J_per_m2": 2.46, "given_back_as_sides_relax_J_per_m2": {"film": 0.48, "ceramic": 0.12}, "contact_angle_degrees": 0, "metal_surface_energy_J_per_m2": 1.39, "ceramic_surface_energy_mean_of_both_faces_J_per_m2": 2.74, "first_layer_above_highest_ceramic_atom_angstrom": 2.04, "first_layer_to_nearest_ceramic_atom": {"Au–Nb": {"least_angstrom": 2.71, "mean_angstrom": 2.88, "film_atoms": 13, "film_atoms_near_the_least": 12, "near_means_within_angstrom": 0.35}, "Au–C": {"least_angstrom": 2.2, "mean_angstrom": 2.97, "film_atoms": 13, "film_atoms_near_the_least": 6, "near_means_within_angstrom": 0.35}}, "in_the_top_angstrom_of_a_cell_of_the_bare_face": "1 C and 2 Nb", "area_angstrom2": 106.2, "film_principal_strains": [0.0096, -0.0372], "angle_as_laid_between_film_shortest_in_plane_bond_and_face_shortest_repeat_degrees": 27.4, "k_mesh": [4, 2, 1], "crystals": ["Nb₂C is indexed in P-3m1, with a = 3.127 Å, c = 4.972 Å, as DFT relaxed it. It started from the Materials Project's entry mp-2318, which PET-MAD relaxed first."], "structure_relaxed_by_PET_MAD": {"cell_angstrom": [[-6.254, 0.0, 0.0], [1.563, -16.984, 0.0], [0.0, 0.0, 27.126]], "elements": ["Nb", "Nb", "Nb", "Nb", "Nb", "Nb", "C", "C", "C", "C", "C", "C", "Nb", "Nb", "Nb", "Nb", "Nb", "Nb", "Nb", "Nb", "Nb", "Nb", "Nb", "Nb", "C", "C", "C", "C", "C", "C", "Nb", "Nb", "Nb", "Nb", "Nb", "Nb", "Nb", "Nb", "Nb", "Nb", "Nb", "Nb", "C", "C", "C", "C", "C", "C", "Nb", "Nb", "Nb", "Nb", "Nb", "Nb", "Nb", "Nb", "Nb", "Nb", "Nb", "Nb", "C", "C", "C", "C", "C", "C", "Nb", "Nb", "Nb", "Nb", "Nb", "Nb", "Au", "Au", "Au", "Au", "Au", "Au", "Au", "Au", "Au", "Au", "Au", "Au", "Au", "Au", "Au", "Au", "Au", "Au", "Au", "Au", "Au", "Au", "Au", "Au", "Au", "Au", "Au", "Au", "Au", "Au", "Au", "Au", "Au", "Au", "Au", "Au", "Au", "Au", "Au", "Au", "Au", "Au", "Au", "Au", "Au", "Au", "Au", "Au", "Au", "Au", "Au", "Au"], "positions_angstrom": [[-1.564, -10.256, 5.521], [-3.127, -4.595, 5.521], [-4.691, -10.256, 5.521], [-0.0, -4.595, 5.521], [-0.0, -15.917, 5.521], [-3.127, -15.917, 5.521], [-3.127, -8.785, 5.5], [-4.691, -3.123, 5.5], [-0.0, -8.785, 5.5], [-1.564, -3.123, 5.5], [-1.564, -14.446, 5.5], [-4.691, -14.446, 5.5], [-1.563, -7.304, 5.826], [-3.127, -1.643, 5.826], [-4.69, -7.304, 5.826], [0.0, -1.643, 5.826], [0.0, -12.965, 5.826], [-3.127, -12.965, 5.826], [-3.126, -8.972, 7.8], [-4.69, -3.311, 7.8], [0.0, -8.972, 7.8], [-1.563, -3.311, 7.8], [-1.563, -14.634, 7.8], [-4.69, -14.634, 7.8], [-1.563, -7.437, 7.972], [-3.127, -1.775, 7.972], [-4.69, -7.437, 7.972], [0.0, -1.775, 7.972], [0.0, -13.098, 7.972], [-3.127, -13.098, 7.972], [-3.127, -5.909, 8.168], [-4.69, -0.248, 8.168], [0.0, -5.909, 8.168], [-1.564, -0.248, 8.168], [-1.564, -11.571, 8.168], [-4.69, -11.571, 8.168], [-1.564, -7.651, 10.164], [-3.118, -1.99, 10.188], [-4.69, -7.653, 10.166], [0.006, -1.986, 10.179], [-0.01, -13.316, 10.185], [-3.133, -13.319, 10.186], [-3.128, -6.124, 10.36], [-4.679, -0.472, 10.391], [-0.001, -6.122, 10.36], [-1.551, -0.47, 10.384], [-1.572, -11.8, 10.392], [-4.698, -11.795, 10.369], [-3.133, -10.272, 10.474], [-4.689, -4.6, 10.473], [-0.012, -10.273, 10.471], [-1.567, -4.597, 10.477], [-1.548, -15.935, 10.497], [-4.675, -15.934, 10.508], [-3.125, -6.284, 12.519], [-4.685, -0.665, 12.571], [-0.016, -6.296, 12.512], [-1.551, -0.631, 12.571], [-1.588, -11.948, 12.607], [-4.687, -11.926, 12.548], [-3.146, -10.441, 12.66], [-4.687, -4.788, 12.651], [-0.009, -10.435, 12.636], [-1.57, -4.782, 12.683], [-1.502, -16.118, 12.674], [-4.653, -16.109, 12.752], [-1.58, -9.005, 12.852], [-3.117, -3.319, 12.947], [-4.709, -8.973, 12.863], [0.007, -3.333, 12.888], [0.069, -14.631, 12.909], [-3.035, -14.704, 12.914], [-4.859, -24.744, 14.893], [-6.674, -27.508, 15.351], [-6.074, -19.056, 14.976], [-6.26, -22.037, 14.975], [-7.768, -24.673, 14.915], [-3.163, -26.897, 15.484], [-6.124, -12.267, 14.96], [-7.432, -14.566, 15.35], [-8.181, -17.131, 15.148], [-3.16, -19.518, 15.102], [-3.185, -22.334, 14.906], [-9.725, -12.988, 14.962], [-4.752, -16.119, 15.106], [-3.676, -24.389, 17.358], [-4.982, -27.052, 17.519], [-3.984, -18.026, 17.352], [-5.072, -20.663, 17.251], [-6.258, -23.289, 17.377], [-7.524, -25.817, 17.482], [-4.027, -11.594, 17.497], [-5.247, -14.112, 17.272], [-6.444, -16.68, 17.383], [-7.605, -19.27, 17.378], [-8.706, -21.831, 17.428], [-7.738, -12.715, 17.438], [-9.064, -15.434, 17.422], [-5.645, -25.168, 19.576], [-6.848, -27.781, 19.576], [-5.766, -18.636, 19.576], [-6.968, -21.249, 19.576], [-8.171, -23.862, 19.576], [-3.12, -26.475, 19.576], [-5.886, -12.104, 19.576], [-7.088, -14.717, 19.576], [-8.291, -17.33, 19.576], [-3.24, -19.942, 19.576], [-4.443, -22.555, 19.576], [-9.614, -13.41, 19.576], [-4.563, -16.023, 19.576], [-3.781, -24.515, 21.626], [-4.984, -27.128, 21.626], [-3.901, -17.983, 21.626], [-5.104, -20.596, 21.626], [-6.307, -23.209, 21.626], [-7.509, -25.822, 21.626], [-4.022, -11.45, 21.626], [-5.224, -14.063, 21.626], [-6.427, -16.676, 21.626], [-7.63, -19.289, 21.626], [-8.832, -21.902, 21.626], [-7.75, -12.757, 21.626], [-8.953, -15.37, 21.626]]}, "structure_relaxed_by_DFT": {"cell_angstrom": [[-6.254, 0.0, 0.0], [1.563, -16.984, 0.0], [0.0, 0.0, 27.126]], "elements": ["Nb", "Nb", "Nb", "Nb", "Nb", "Nb", "C", "C", "C", "C", "C", "C", "Nb", "Nb", "Nb", "Nb", "Nb", "Nb", "Nb", "Nb", "Nb", "Nb", "Nb", "Nb", "C", "C", "C", "C", "C", "C", "Nb", "Nb", "Nb", "Nb", "Nb", "Nb", "Nb", "Nb", "Nb", "Nb", "Nb", "Nb", "C", "C", "C", "C", "C", "C", "Nb", "Nb", "Nb", "Nb", "Nb", "Nb", "Nb", "Nb", "Nb", "Nb", "Nb", "Nb", "C", "C", "C", "C", "C", "C", "Nb", "Nb", "Nb", "Nb", "Nb", "Nb", "Au", "Au", "Au", "Au", "Au", "Au", "Au", "Au", "Au", "Au", "Au", "Au", "Au", "Au", "Au", "Au", "Au", "Au", "Au", "Au", "Au", "Au", "Au", "Au", "Au", "Au", "Au", "Au", "Au", "Au", "Au", "Au", "Au", "Au", "Au", "Au", "Au", "Au", "Au", "Au", "Au", "Au", "Au", "Au", "Au", "Au", "Au", "Au", "Au", "Au", "Au", "Au"], "positions_angstrom": [[-1.564, -10.256, 5.521], [-3.127, -4.595, 5.521], [-4.691, -10.256, 5.521], [-0.0, -4.595, 5.521], [-0.0, -15.917, 5.521], [-3.127, -15.917, 5.521], [-3.127, -8.785, 5.5], [-4.691, -3.123, 5.5], [-0.0, -8.785, 5.5], [-1.564, -3.123, 5.5], [-1.564, -14.446, 5.5], [-4.691, -14.446, 5.5], [-1.563, -7.304, 5.826], [-3.127, -1.643, 5.826], [-4.69, -7.304, 5.826], [0.0, -1.643, 5.826], [0.0, -12.965, 5.826], [-3.127, -12.965, 5.826], [-3.126, -8.972, 7.8], [-4.69, -3.311, 7.8], [0.0, -8.972, 7.8], [-1.563, -3.311, 7.8], [-1.563, -14.634, 7.8], [-4.69, -14.634, 7.8], [-1.563, -7.437, 7.972], [-3.127, -1.775, 7.972], [-4.69, -7.437, 7.972], [0.0, -1.775, 7.972], [0.0, -13.098, 7.972], [-3.127, -13.098, 7.972], [-3.127, -5.909, 8.168], [-4.69, -0.248, 8.168], [0.0, -5.909, 8.168], [-1.564, -0.248, 8.168], [-1.564, -11.571, 8.168], [-4.69, -11.571, 8.168], [-1.566, -7.648, 10.162], [-3.128, -1.98, 10.162], [-4.69, -7.641, 10.158], [-0.001, -1.982, 10.158], [0.002, -13.308, 10.176], [-3.128, -13.304, 10.16], [-3.126, -6.101, 10.339], [-4.69, -0.45, 10.35], [-0.001, -6.098, 10.328], [-1.564, -0.45, 10.348], [-1.567, -11.768, 10.365], [-4.694, -11.767, 10.364], [-3.134, -10.236, 10.525], [-4.687, -4.564, 10.482], [-0.006, -10.24, 10.522], [-1.565, -4.566, 10.486], [-1.562, -15.908, 10.499], [-4.693, -15.908, 10.501], [-3.116, -6.234, 12.483], [-4.702, -0.621, 12.512], [-0.001, -6.235, 12.456], [-1.556, -0.612, 12.506], [-1.582, -11.937, 12.532], [-4.688, -11.912, 12.531], [-3.139, -10.434, 12.76], [-4.692, -4.748, 12.66], [-0.006, -10.424, 12.725], [-1.562, -4.748, 12.69], [-1.56, -16.123, 12.693], [-4.691, -16.13, 12.74], [-1.572, -8.983, 12.945], [-3.124, -3.281, 12.93], [-4.708, -8.953, 12.965], [-0.005, -3.28, 12.91], [0.018, -14.66, 12.948], [-3.134, -14.67, 12.861], [-4.983, -24.405, 14.872], [-7.514, -27.968, 15.101], [-6.232, -18.968, 14.983], [-6.272, -21.827, 14.95], [-7.753, -24.495, 14.919], [-3.333, -26.337, 15.714], [-6.36, -11.436, 14.952], [-7.879, -13.685, 14.938], [-7.86, -16.519, 14.914], [-3.146, -19.049, 14.935], [-3.152, -22.042, 14.842], [-10.766, -13.477, 14.929], [-4.737, -16.376, 15.078], [-4.036, -24.288, 17.447], [-5.35, -27.088, 17.372], [-4.135, -17.947, 17.338], [-5.332, -20.539, 17.255], [-6.599, -23.141, 17.28], [-7.698, -25.718, 17.489], [-4.382, -11.587, 17.338], [-5.572, -14.145, 17.35], [-6.664, -16.683, 17.319], [-7.856, -19.23, 17.311], [-9.051, -21.746, 17.402], [-8.032, -12.689, 17.432], [-9.222, -15.307, 17.121], [-5.918, -25.1, 19.472], [-7.12, -27.713, 19.472], [-6.038, -18.568, 19.472], [-7.24, -21.18, 19.472], [-8.443, -23.793, 19.472], [-3.392, -26.406, 19.472], [-6.158, -12.035, 19.472], [-7.361, -14.648, 19.472], [-8.563, -17.261, 19.472], [-3.512, -19.874, 19.472], [-4.715, -22.487, 19.472], [-9.886, -13.342, 19.472], [-4.835, -15.955, 19.472], [-4.053, -24.447, 21.522], [-5.256, -27.06, 21.522], [-4.174, -17.914, 21.522], [-5.376, -20.527, 21.522], [-6.579, -23.14, 21.522], [-7.782, -25.753, 21.522], [-4.294, -11.382, 21.522], [-5.496, -13.995, 21.522], [-6.699, -16.608, 21.522], [-7.902, -19.221, 21.522], [-9.104, -21.834, 21.522], [-8.022, -12.688, 21.522], [-9.225, -15.301, 21.522]]}, "work_of_adhesion_is_capped": "The calculated work to part is larger than the metal's own work of cohesion, so the work of adhesion is the latter. The work to part is the interface's, and a margin of under about 0.1 J/m² doesn't settle which would break first.", "notes_on_the_results": {"warnings": ["The first layer's atoms have moved sideways against one another by 0.9 Å in rms, so that layer has turned or rearranged under the rest of the film, and the results are for that structure. In PET-MAD this placing takes 2.46 J/m² to part, against a median of 2.46 for all 16."]}, "run_times": ["search of a film's placings with PET-MAD (124 atoms): 142 s on 16 vCPUs (AMD EPYC).", "r²SCAN+rVV10 relaxation of a slab, 5 runs (52 to 124 atoms): 29 to 2,236 s each on 16 vCPUs (AMD EPYC, Intel Xeon)."]}